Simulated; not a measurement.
{"formula": "Ag2MgHgCl6", "space_group": "R3", "property": "refractive index and optical absorption", "method": {"name": "r²SCAN by independent particles, moved to HSE06's gap, without excitons, local fields, phonons or spin–orbit coupling", "program": "dft", "known_error": "In our tests on 54 crystals with direct gaps over 1.2 eV, it missed the refractive index measured below the gap by 3% on average, while Abbe numbers were about a quarter too high, and absorption near the edge was often only half the measured."}, "notes": ["If p, d or f levels of Hg form a band edge, spin–orbit coupling mixes them, which can brighten a weak or forbidden transition, though not one that parity forbids, and can shrink the spread between polarisations.", "The onsets share the error of HSE06's gap. In our tests on 80 compounds of Cu or Ag, HSE06 missed the measured gap by 0.35 eV on average, and was usually too narrow.", "The remaining notes are on the crystal's structure and ground state.", "r²SCAN puts Cu's and Ag's filled d levels too high, so such a compound's gap is typically 1 to 2 eV too narrow, and can close."], "caution": "Some of these results are doubtful; see the notes after them.", "values": {"refractive_index_at_long_wavelengths": 1.94, "electronic_permittivity": 3.77, "refractive_index_at_589_nm": 2.01, "refractive_index_at_589_nm_by_polarisation": {"across c": 2.03, "along c": 1.97}, "birefringence_at_long_wavelengths": 0.046, "birefringence_at_589_nm": 0.056, "abbe_number": null, "onset_of_direct_absorption_at_1_per_μm_eV": 3.19, "onset_above_band_gap_eV": 0.5, "onset_of_direct_absorption_at_10_per_μm_eV": 3.58, "direct_absorption_at_589_nm_per_μm": 0, "efficiency_of_an_ideal_solar_cell_0.5_μm_thick_by_direct_absorption_percent": 3.5}, "structure": {"cell": {"a": 6.754, "c": 17.655}, "sites": [["Ag", "3a", 0, 0, 0], ["Ag", "3a", 0, 0, 0.49], ["Mg", "3a", 0, 0, 0.7053], ["Hg", "3a", 0, 0, 0.2107], ["Cl", "9b", 0.0019, 0.3707, 0.4456], ["Cl", "9b", 0.0456, 0.6841, 0.2824]], "relaxed_in": "r²SCAN", "starting_structure": "a calculated one from the Alexandria database"}, "ground_state": {"method": "r²SCAN", "program": "dft", "energy_above_hull_meV_per_atom": 41, "magnetic_order": "none"}, "notes_on_the_results": {"notes": ["Every transition is moved up by 0.96 eV, which makes the least direct gap 2.69 eV, as in HSE06. That is also its band gap.", "The transition across r²SCAN's least direct gap, at Γ, is weak: its Kane energy 2|p|²/m is 0.03 eV, as a mean over polarisations (0.05 across c and 0.00 along c). That is summed over the 2 transitions within about 0.03 eV of the lowest. The first transition at that point whose mean Kane energy is 1 eV or more lies 0.97 eV higher.", "Direct absorption that is under 1 per μm, but can still matter in a thick piece, begins at the least direct gap of 2.69 eV.", "Some polarisation reaches 1 per μm at 3.17 eV, and at 3.34 eV all of them do, a spread of 0.17 eV. By axis, it is first reached at 3.17 eV across c and 3.34 eV along c.", "Up to 10 eV, the mean ε₂, smoothed by 0.1 eV, has peaks of 1.6 at 3.7 eV, 1.3 at 4.7 eV, 2.7 at 6.4 eV and 5.1 at 9.4 eV.", "The mean index rises by 0.0576 from 656 to 486 nm, for an Abbe number of 17.5, which doesn't count, since the crystal absorbs at or near those wavelengths.", "Sunlight (AM1.5G) offers 4.1 mA/cm² above the band gap of 2.69 eV, of which a film 500 nm thick on a mirror, with no reflection at its front, absorbs 1.6. With only the radiative loss of a perfect absorber with that gap, a film's efficiency would be 3.5%.", "Spin–orbit coupling, which is left out, narrows the least direct gap by 0.06 eV, and may move the onsets by as much."]}, "run_times": {"this_property": ["HSE06 single point with band energies (10 atoms, 50 k-points, bands at 2 k-points): 37 s on 16 vCPUs (Intel Xeon).", "r²SCAN single point with independent-particle optics (10 atoms, 4×4×4 k-mesh, 99 bands, k·p interpolation between the k-points): 46 s on 4 vCPUs (Intel Xeon).", "r²SCAN single point with independent-particle optics (10 atoms, 4×4×4 k-mesh, 1 k-point for the optics, 18 empty bands): 27 s on 4 vCPUs (Intel Xeon).", "Together these used 15 vCPU-minutes."]}}